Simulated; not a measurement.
{"formula": "ScAl2", "space_group": "Fd-3m", "property": "surface energy and work function", "of": {"face": "(1 0 0)", "terminations": ["Sc, with 2 Al at 0.94 Å beneath it as cut", "2 Al, with Sc at 0.95 Å beneath it as cut"]}, "method": {"name": "r²SCAN on a slab", "program": "dft", "known_error": "In our r²SCAN tests, work functions were 0.2 eV too low on average and up to 0.7 (37 faces of 16 crystals), and five elements' mean surface energies within 21% of measurement; compounds' are untested."}, "notes": ["The surface stress is rough: in our test on one face of a metal, it went from 0.8 to 1.9 N/m with the mesh and the thickness.", "The cut breaks 35.0 Sc–Al (3.13 Å), 14.0 Al–Al (2.67 Å) and 7.0 Sc–Sc (3.27 Å) bonds per nm², for the two new faces together.", "The slab's two sides differ, so its energy and stress are their means, and any pair of numbers is in the order of the terminations.", "The slab is bare and stoichiometric. A learned potential (PET-OMat) chose its cut and starting positions, from which r²SCAN relaxed it, with its middle held. A reconstruction may have been missed, and no other thickness was tried."], "caution": "The crystal's structure or ground state is in some doubt; see the notes after the results.", "structure": {"origin_choice": 2, "cell": {"a": 7.556}, "sites": [["Sc", "8a", 0.125, 0.125, 0.125], ["Al", "16d", 0.5, 0.5, 0.5]], "relaxed_in": "r²SCAN", "starting_structure": "a calculated one from the Materials Project", "slab": {"atoms": 24, "thickness_A": 15.1, "surface_cell": {"a": 5.34, "b": 5.34, "gamma": 90.0}}}, "values": {"mean_surface_energy_J_per_m2": 1.64, "work_function_eV": [3.15, 4.32], "mean_tensile_surface_stress_averaged_over_directions_N_per_m": 1.7, "outer_atoms_move_out_from_slab_middle_A": [{"Sc": -0.19}, {"Al": 0.01}]}, "ground_state": {"method": "r²SCAN", "program": "dft", "energy_above_hull_meV_per_atom": 0, "magnetic_order": "none"}, "notes_on_the_results": {"notes": ["Another cut of this face gives 1.54 J/m².", "The remaining notes are on the crystal's structure and ground state.", "Learned potentials relaxed some other structures of this formula and put them higher, and DFT didn't calculate them, so one may still be lower."]}, "run_times": {"this_property": ["The learned potential PET-OMat, first guess at the structure, which DFT may not use (6 atoms): 7 s on 4 vCPUs (Intel Xeon).", "The learned potential PET-OMat, screening and relaxations of candidate slabs, 3 runs (at most 112 atoms): from 32 s (1 face) to 76 s (7 faces) on 16 vCPUs, summing to 2.5 min.", "r²SCAN relaxation in a fixed cell, 5 runs (cell with vacuum): from 16 s (24 atoms, 49 k-points, 5 steps) to 41 s (30 atoms, 35 k-points, 6 steps) on 16 vCPUs (AMD EPYC), summing to 2.1 min.", "r²SCAN single point, 6 runs: from 19 s (24 atoms, 121 k-points, cell with vacuum) to 53 s (30 atoms, 88 k-points, cell with vacuum) on 16 vCPUs (AMD EPYC), summing to 2.9 min.", "r²SCAN single point, 3 runs (6 atoms): from 27 s (1,815 k-points) to 50 s (2,200 k-points) on 4 vCPUs (AMD EPYC), summing to 1.8 min.", "Together these used 2.2 vCPU-hours.", "These runs were for 5 cuts of its faces together."]}}